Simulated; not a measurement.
{"formula": "Bi2TeSe2", "space_group": "R-3m", "property": "point defect", "of": {"defect": "Pm on Bi's site"}, "method": {"name": "HSE06 supercell at one k-point, with the atoms held where r²SCAN+rVV10 left them after a search in PBEsol, and corrected for its size, with the 4f electrons of Pm held in the core, as many as Pm³⁺ has", "program": "VASP 6.6.1, with our DFT code for the band gap and the permittivities, and pydefect 0.10.1 for the correction", "known_error": "This sort of defect wasn't checked systematically, but donors' levels deeper than 0.1 eV were 0.3 eV from measured ones on average, and anion vacancies' 0.5 eV; any level at which the 4f shell of Pm gains or loses an electron is missing, and so is any charge that needs one."}, "notes": ["Charges from +2 to −2 were calculated, in a supercell of 50 atoms whose images lie 11.2 Å apart. There, at one mean-value k-point, away from Γ, VASP relaxed 14 defect structures with PBEsol, and then, with r²SCAN+rVV10, the best at each charge that the defect held. A relaxation stops, often at its first step in the second functional, once it is predicted to gain under 4 meV more in the first or 8 meV in the second, and that gain is counted. One that runs out of steps may have up to 50 meV left. The size correction (after Kumagai and Oba) uses a static permittivity of 16 to 104 by axis.", "The 4f electrons of Pm are held in the core, so any band edge, level or trapping that they would bring is left out.", "An electron that might trap itself beside it wasn't sought. Only the nearest neighbours are listed, so longer bonds may be left out.", "The remaining notes are on the crystal's structure and ground state.", "The ground state's two gaps alone don't show whether spin–orbit coupling has inverted the bands.", "Without spin–orbit coupling, the gap in r²SCAN+rVV10 of a compound of Pb, Bi or Po can be far wider than the real one, as it is in PbTe and Bi₂Te₃.", "With spin–orbit coupling a gap in r²SCAN+rVV10 is usually too narrow, unless the bands are inverted, so it needn't be nearer the real one than the gap without."], "caution": "The crystal's structure or ground state is in some doubt; see the notes after the results.", "values": {"host_band_gap_eV": 1.19, "stable_charges": [0], "transition_levels": []}, "structure": {"cell": {"a": 4.236, "c": 29.873}, "sites": [["Bi", "6c", 0, 0, 0.4043], ["Te", "3a", 0, 0, 0], ["Se", "6c", 0, 0, 0.2122]], "relaxed_in": "r²SCAN+rVV10", "starting_structure": "a calculated one from the Materials Project"}, "ground_state": {"method": "r²SCAN+rVV10", "program": "our DFT code", "energy_above_hull_meV_per_atom": 41, "magnetic_order": "none"}, "notes_on_the_results": {"notes": ["VASP then ran HSE06 on two of the defect's structures and on the perfect cell, with the atoms held. Those are the states that were stable in r²SCAN or might become so, and the hybrid hasn't tested any other charge. The valence-band top is the perfect cell's highest level, moved by r²SCAN's step from its k-point to the true top, and the gap of 1.2 eV is HSE06's by our DFT code. These values leave out spin–orbit coupling, which narrows the ground state's gap by 0.92 eV.", "The defect is neutral at every Fermi level, with no level found in the gap. No positive state was found to be stable in the gap (though the crossing (+2/0) lies only 0.06 eV inside the valence band). No negative state was found to be stable in the gap.", "Counting from the valence-band top, the study from r²SCAN+rVV10's energies, in the same gap, has no level in the gap.", "At a charge of 0, it has 3 Se at 2.89 Å and 3 Te at 3.22 Å, where Bi had 3 Se at 2.87 Å and 3 Te at 3.24 Å.", "The remaining notes are on the crystal's structure and ground state.", "Another structure of this formula, one from the Materials Project in space group R3m, lies 40 meV per atom below the crystal."]}, "run_times": {"this_property": ["Our DFT code, r²SCAN single point, 2 runs (5 atoms): 6 s (81 k-points) and 6 s (338 k-points) on 4 vCPUs (Intel Xeon).", "Our DFT code, r²SCAN single point with band energies, 4 runs (5 atoms): from 5 s (121 k-points, bands at 4 k-points) to 8 s (81 k-points, bands at 59 k-points) on 4 vCPUs, summing to 26 s.", "Our DFT code, HSE06 single point with band energies (5 atoms, 100 k-points, bands at 7 k-points): 65 s on 16 vCPUs (AMD EPYC).", "Our DFT code, r²SCAN DFPT Γ-point phonons, permittivity and Born charges with their ground state (5 atoms, 200 k-points, 1,350-point k-mesh for the density and further k-points of its own for the field's response): 44 s on 16 vCPUs (AMD EPYC).", "pydefect, finite-size charge corrections, 15 runs: 2 to 3 s each on 4 vCPUs, summing to 33 s.", "Its runs, timed or not, include those on the perfect crystal, and the semilocal search for the defect's structures."]}}